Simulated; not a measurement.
{"formula": "KCo2ScCl8", "space_group": "C2/m", "property": "magnetic ground state among collinear orders", "method": {"name": "r²SCAN+U+rVV10 (U = 2.3 eV on Co)", "program": "dft", "known_error": "On oxides and halides with a U in our tests, it told rightly whether a magnet has a net moment or is an antiferromagnet in 158 of 184, missed measured ordered moments by 0.3 μB on average, and gave an order to 10 of 11 that really have none. Its competing phases and elements may have used any of our builds. Put on one zero, their energies agreed within 0.13 meV per atom in nine of ten, but about one magnetic run in fifty ended in another state."}, "notes": ["The moments are spins alone, and a site's is that within a sphere whose radius is about 0.4 of its atom's shortest bond.", "A label such as Cl1 counts that element's sites, in the structure's order.", "In our tests on five chlorides and bromides, the gap in r²SCAN with a U was up to 1.5 eV too narrow."], "caution": "Some of these results are doubtful; see the notes after them.", "structure": {"cell": {"a": 10.017, "b": 7.112, "c": 8.871, "beta": 97.28}, "sites": [["K", "2a", 0, 0, 0], ["Co", "4i", 0.3872, 0, 0.7198], ["Sc", "2c", 0, 0, 0.5], ["Cl", "4i", 0.2452, 0, 0.4947], ["Cl", "4i", 0.3104, 0, 0.9417], ["Cl", "8j", 0.0274, 0.243, 0.7056]], "relaxed_in": "r²SCAN+U+rVV10 (U = 2.3 eV on Co)", "starting_structure": "a calculated one from the Alexandria database"}, "values": {"magnetic_order": "antiferromagnetic", "kind_of_order_is_decided_in_this_method": true, "net_moment_μB_per_formula_unit": 0.0, "site_moments_μB": {"Co": [2.57, -2.57], "Cl1": [0.03, -0.03], "Cl2": [0.06, -0.06], "Cl3": [0.03, -0.03]}, "list_of_orders": [{"order": "the ground state's order (spins opposed in none of the Co–Co pairs at 4.75 Å, all at 5.19 Å and half at 5.72 Å)", "energy_meV_per_magnetic_atom": -1.0}, {"order": "spins opposed in none of the Co–Co pairs at 4.75 Å, none at 5.19 Å and half at 5.72 Å", "energy_meV_per_magnetic_atom": -0.8}, {"order": "spins opposed in all of the Co–Co pairs at 4.75 Å, all at 5.19 Å and half at 5.72 Å", "energy_meV_per_magnetic_atom": -0.8}, {"order": "spins opposed in all of the Co–Co pairs at 4.75 Å, all at 5.19 Å and all at 5.72 Å", "energy_meV_per_magnetic_atom": -0.7}, {"order": "parallel spins", "energy_meV_per_magnetic_atom": 0}]}, "ground_state": {"method": "r²SCAN+U+rVV10", "program": "dft", "energy_above_hull_meV_per_atom": 77}, "notes_on_the_results": {"notes": ["By their coarse meshes of k-points, the list's energies can be several meV off.", "Spins are parallel out to 4.75 Å, and opposed in all of the Co–Co pairs at 5.19 Å and in half at 5.72 Å. The spins form (1 1 −1) layers 1.7 to 3.3 Å apart, two up and two down.", "This is the lowest state found from 18 collinear starts. The list's distances and energies, per Co, are from rougher runs with fewer k-points, on the structure relaxed from parallel spins. With the full k-points, and relaxed only where that promised a gain, this state lies 1.0 meV per Co below parallel spins. Relaxing this order promised next to no gain, so its structure is the one to which the parallel start relaxed. The list leaves out further states, from −0.6 up.", "The electrons with a U may settle in several states, and this is the lowest that a search found in this cell."]}}